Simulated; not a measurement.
{"formula": "Sc3ZrGa12", "space_group": "P4/mmm", "property": "relaxed structure and formation energy", "method": {"name": "r²SCAN", "program": "dft", "known_error": "On alloys and other crystals with few anions or none in our tests, it missed measured formation enthalpies by 0.05 eV per atom and volumes by 1.5% on average. Its competing phases and elements may have used any of our builds. Put on one zero, their energies agreed within 0.13 meV per atom in nine of ten, but about one magnetic run in fifty ended in another state."}, "notes": ["A learned potential took the relaxation's first steps, and DFT finished it. No distortion of lower symmetry was looked for, except any that an order of spins or orbitals brings, so the crystal may be unstable against one.", "The hull is built from a list of measured and predicted phases of these elements, in the same method. Most of those were relaxed by a learned potential and then loosely by DFT, which in a few left the potential's cell as it was.", "In our tests the cohesive energies of 22 transition metals missed by 0.4 eV per atom on average, and a compound carries its elements' errors in proportion.", "The states at the Fermi level are averaged over about 0.1 eV.", "A label such as Sc1 counts that element's sites, in the structure's order.", "The formation energy is relative to hcp Sc (ferromagnetic in r²SCAN, unlike the real metal; the moments lower that metal by about 40 meV per Sc atom), ω-Zr (lower in r²SCAN than its usual form) and α-Ga.", "Our list of phases has no other structure of this formula, so none was compared."], "values": {"formation_energy_eV_per_atom": -0.509, "energy_above_hull_meV_per_atom": 6, "cohesive_energy_eV_per_atom": 3.75, "band_gap_eV": 0.0, "states_at_fermi_level_per_eV_per_atom": 0.37, "unenhanced_sommerfeld_coefficient_mJ_per_K2_per_mol_of_atoms": 0.88, "density_g_per_cm3": 6.51, "volume_Å3_per_atom": 16.94, "magnetic_order": "none", "dimensions_of_bonding": 3, "is_polar": false, "nearest_neighbours_Å": {"Ga–Ga": 2.86, "Sc–Ga": 2.86, "Zr–Ga": 2.88}, "neighbours": {"Sc1 and Sc2": "12 Ga at 2.86 to 2.89 Å [cuboctahedron]", "Zr": "12 Ga (4 at 2.88 and 8 at 2.91 Å) [cuboctahedron]", "Ga1, Ga3 and Ga4": "8 Ga at 2.86 to 2.88 Å and 4 Sc at 2.88 to 2.89 Å [cuboctahedron]", "Ga2": "4 Zr at 2.88 Å and 8 Ga at 2.91 Å [cuboctahedron]", "Ga5": "2 Sc at 2.86 Å, 8 Ga (2 at 2.86, 4 at 2.88 and 2 at 2.91 Å) and 2 Zr at 2.91 Å [cuboctahedron]"}, "lowest_mixture_of_other_formulas": [{"formula": "ScGa3", "space_group": "Pm-3m", "share_of_atoms": 0.75, "formation_energy_eV_per_atom": -0.513, "structure_is_from": "the Materials Project"}, {"formula": "ZrGa3", "space_group": "I4/mmm", "share_of_atoms": 0.25, "formation_energy_eV_per_atom": -0.521, "structure_is_from": "the Materials Project"}], "energy_above_that_mixture_meV_per_atom": 6}, "structure": {"cell": {"a": 4.076, "c": 16.315}, "sites": [["Sc", "1a", 0, 0, 0], ["Sc", "2g", 0, 0, 0.2501], ["Zr", "1b", 0, 0, 0.5], ["Ga", "1c", 0.5, 0.5, 0], ["Ga", "1d", 0.5, 0.5, 0.5], ["Ga", "2h", 0.5, 0.5, 0.2497], ["Ga", "4i", 0, 0.5, 0.1247], ["Ga", "4i", 0, 0.5, 0.373]], "relaxed_in": "r²SCAN", "before_relaxation": {"source": "a guess, made by putting other elements into another crystal's structure, and relaxing or resizing it with learned potentials", "space_group": "P4/mmm", "cell": {"a": 4.08, "c": 16.321}, "sites": [["Sc", "1a", 0, 0, 0], ["Sc", "2g", 0, 0, 0.2502], ["Zr", "1b", 0, 0, 0.5], ["Ga", "1c", 0.5, 0.5, 0], ["Ga", "1d", 0.5, 0.5, 0.5], ["Ga", "2h", 0.5, 0.5, 0.2491], ["Ga", "4i", 0, 0.5, 0.1244], ["Ga", "4i", 0, 0.5, 0.3726]]}}, "notes_on_the_results": {"notes": ["The relaxed crystal is itself among the listed phases, one built by analogy with a form of Sc₃TiGa₁₂.", "No moments survive from a start with parallel spins."]}, "run_times": {"relaxation_and_ground_state": ["The learned potential PET-MAD, first guess at the structure, which DFT may not use (16 atoms): 10 s on 4 vCPUs (Intel Xeon).", "r²SCAN single point, 3 runs (16 atoms): from 13 s (144 k-points, light settings) to 24 s (144 k-points, spin-polarised, light settings) on 4 vCPUs (AMD EPYC), summing to 53 s.", "r²SCAN single point (16 atoms, 768 k-points): 17 s on 16 vCPUs (AMD EPYC).", "r²SCAN relaxation, 2 runs (16 atoms): 14 s (243 k-points, 5 steps) and 20 s (768 k-points, 4 steps) on 16 vCPUs.", "r²SCAN single point with band energies (16 atoms, 196 k-points, bands at 103 k-points): 15 s on 16 vCPUs (AMD EPYC).", "Together these used 22 vCPU-minutes."]}}